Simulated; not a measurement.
{"formula": "Cs2CePuSe4", "space_group": "P2/m", "property": "Bader charges", "method": {"name": "r²SCAN+rVV10, with Bader's analysis of the density", "program": "our DFT code", "known_error": "In our tests on over 100 crystals, our DFT code's and VASP's mean charges of an element differed by 0.01 e in the median, and by about 0.3 e at most, in perchlorates, where our DFT code's match a calculation with all the electrons."}, "notes": ["A Bader charge is not an oxidation state: in a salt it's usually smaller, and in an alloy it also counts how the atoms share the space.", "Our own script averages the atoms' charges, and gives any maximum of the density on a bond between two like atoms of a non-metal or metalloid to those atoms.", "The values leave out spin–orbit coupling.", "The remaining notes are on the crystal's structure and ground state.", "r²SCAN leaves the 4f electron of trivalent Ce at the Fermi level, which can make an insulator a metal. A partly filled 4f shell has several states in r²SCAN, and a calculation can end in one that is up to 0.1 eV per atom above the lowest.", "A partly filled 5f shell has several states in r²SCAN, and a calculation can end in one that is up to 0.1 eV per atom above the lowest, with another gap and another ranking of the magnetic orders.", "r²SCAN puts the filled 5f levels of plutonium too high and the empty ones too low, so the real gap may be much wider than r²SCAN's.", "r²SCAN+rVV10 can choose the wrong magnetic order, or give one to a crystal that really has none."], "caution": "The crystal's structure or ground state is in some doubt; see the notes after the results.", "values": {"mean_charges_e": {"Cs": 0.77, "Ce": 1.81, "Pu": 1.76, "Se": -1.28}, "mean_basin_volumes_Å3": {"Cs": 38.4, "Ce": 21.7, "Pu": 22.3, "Se": 38.5}}, "structure": {"cell": {"a": 7.589, "b": 4.364, "c": 8.673, "beta": 106.98}, "sites": [["Cs", "1a", 0, 0, 0], ["Cs", "1e", 0.5, 0.5, 0], ["Ce", "1f", 0, 0.5, 0.5], ["Pu", "1g", 0.5, 0, 0.5], ["Se", "2m", 0.2336, 0, 0.691], ["Se", "2n", 0.2738, 0.5, 0.3114]], "relaxed_in": "r²SCAN+rVV10", "starting_structure": "a calculated one from the Alexandria database"}, "ground_state": {"method": "r²SCAN+rVV10", "program": "our DFT code", "energy_above_hull_meV_per_atom": 2, "magnetic_order": "antiferromagnetic"}, "notes_on_the_results": {"notes": ["The remaining notes are on the crystal's structure and ground state.", "The ground state's moments on plutonium are the spins alone, without the orbital moments that spin–orbit coupling brings. The real moments on plutonium, and their order, may be quite different, or they may vanish.", "The ground state's band edges weren't searched for again with spin–orbit coupling, so its gap with that may be too wide."]}, "run_times": {"this_property": ["Our DFT code, r²SCAN+rVV10 single point with Bader charges, with its SCF unconverged (32 atoms, 40 k-points, spin-polarised): 20 min on 16 vCPUs (Intel Xeon).", "Our DFT code, r²SCAN+rVV10 single point with Bader charges (32 atoms, 40 k-points, spin-polarised): 53 min on 32 vCPUs (Intel Xeon).", "Together these used 33 vCPU-hours."]}}